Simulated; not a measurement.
{"formula": "YNi4Sn6", "space_group": "I-42m", "property": "optical response and colour of a metal", "method": {"name": "r²SCAN", "program": "dft", "known_error": "In our tests on 21 metals, its reflectance near 633 nm missed the measured one by 4 percentage points in the median, but by 19 to 28 in copper, TiN and AuAl₂, and in an earlier test by 38 in VN."}, "notes": ["The spectrum is that of independent particles, without local fields or spin–orbit coupling. The free electrons' damping isn't calculated, but taken as 0.1 eV. The transitions between bands are smeared by 0.1 eV, and their lifetimes, which would smooth peaks and dips, are left out.", "A reflectance is a flat surface's at normal incidence, and the colour is that of its mirror reflection in daylight. They and ε are means over polarisations. The film is free-standing and has that mean ε, and the sunlight is AM1.5G. The sphere is far smaller than the wavelength, and a value for a range is a mean over photon energy. The dip is the lowest clear local minimum from 390 to 750 nm, and its place is only rough.", "The lowest plasmon is taken as the first energy at which ε₁ rises through zero with an ε₂ under 2, or under 5 if that zero is sharp. The strongest peak of energy loss can lie far higher. Over 8 eV ε₁ often grazes zero, so the plasmon can be many eV wide, and another zero could have counted. Its energy hasn't been tested against measurement."], "structure": {"cell": {"a": 6.764, "c": 9.324}, "sites": [["Y", "2a", 0, 0, 0], ["Ni", "8i", 0.1766, 0.1766, 0.4284], ["Sn", "4c", 0, 0.5, 0], ["Sn", "8i", 0.1729, 0.1729, 0.7073]], "relaxed_in": "r²SCAN", "starting_structure": "a guess, made by putting other elements into a structure that a learned potential had relaxed, and scaling its cell"}, "values": {"unscreened_plasma_energy_of_free_electrons_eV": 3.89, "least_unscreened_plasma_energy_over_polarisations_eV": 3.3, "polarisation_of_plasmon_and_onset": "across c", "lowest_plasmon_eV": 14.34, "interband_onset_eV": null, "reflectance_percent": {"450 nm": 53, "550 nm": 56, "633 nm": 55, "650 nm": 54}, "permittivity_at_633_nm": {"ε1": 3.1, "ε2": 24}, "dip_in_reflectance": {"wavelength_nm": 400, "reflectance_percent": 50}, "interband_ε2": {"0.5 eV": 117, "0.75 eV": 51, "1 eV": 25, "1.25 eV": 20, "1.5 eV": 15, "2 eV": 23, "3 eV": 16, "5 eV": 9.5}, "colour_CIELAB": {"L*": 79, "a*": 0, "b*": 2, "C*": 2}, "sunlight_absorbed_by_an_opaque_piece_percent": 40, "daylight_through_a_10_nm_film_percent": 21, "width_of_hyperbolic_range_eV": 0.0, "absorption_of_a_small_sphere_in_water_um2_per_um3": {"400 to 700 nm": 13, "700 to 1350 nm": 6.4}, "mean_interband_ε2_from_800_to_2500_nm": 38}, "ground_state": {"method": "r²SCAN", "program": "dft", "energy_above_hull_meV_per_atom": 89, "magnetic_order": "none"}, "notes_on_the_results": {"notes": ["The free electrons' plasma energy is 3.89 eV (4.2 across c and 3.3 along c). The plasmon is given for light polarised across c, where the crystal conducts best. That polarisation's ε₁ first rises through zero at 1.59 eV, but with an ε₂ of 16 that is too damped to count as a plasmon. The lowest zero that is sharp, or has little loss, is the plasmon at 14.34 eV.", "Up to 8 eV, the mean ε₂ of the transitions between bands has a local peak of 23 at 2.0 eV. For light polarised across c, the ε₂ of the transitions between bands is already over 1 at 0.3 eV, the lowest energy that is looked at, so no onset is given. A clear window, in which it stays under 1 just above the plasmon, is looked for only where the plasmon lies under 5 eV.", "At 633 nm, by axis, ε is −0.15 + 23i across c and 9.7 + 24i along c. Depending on the polarisation, it reflects 56% across c and 53% along c, a contrast of 4 points by the unrounded values.", "Between 0.5 and 5 eV, a small sphere of it in water absorbs with its most prominent peak at 1.52 eV, where its cross-section for each volume is 10 μm² per μm³ and ε is −2.9 + 16i for the polarisation that absorbs most. By 5 eV that cross-section has risen further, to 55. The sphere's plasmon needs ε₁ near −3.5 and a small ε₂.", "From 1.96 eV to 2.74 eV, ε₁ is negative for one polarisation and positive for another, and that is the widest of several such stretches. But to count as hyperbolic it has to be larger in size than ε₂ in both, and no such range is 0.05 eV wide. Within that stretch it comes nearest at 2.24 eV, where ε is −2.4 + 19i across c and 4.2 + 27i along c."]}, "run_times": {"this_property": ["r²SCAN single point with independent-particle optics (11 atoms, 7×7×7 k-mesh, 173 bands, k·p interpolation between the k-points): 1.7 min on 4 vCPUs (AMD EPYC)."]}}